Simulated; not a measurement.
{"formula": "NdTeO3Br", "space_group": "P4/nmm", "property": "dielectric response", "method": {"name": "r²SCAN perturbation theory for the field, and r²SCAN+rVV10 finite displacements for the vibrations, at 0 K", "program": "our DFT code", "known_error": "In our tests against measurements, in r²SCAN, electronic permittivities of main-group and closed-shell compounds were typically 4% too high (65 crystals); in oxides with 4f in the core, three electronic ones were within 7%."}, "notes": ["In our tests on crystals that have gaps under 1.5 eV and no Pb or Bi, the electronic permittivity was up to 40% off.", "The indices and the reflectance, at normal incidence, hold well below the gap and above the vibrations, and the polarisability is by Clausius and Mossotti's relation. A single permittivity is a mean over directions, and the single index and the reflectance follow from the mean electronic permittivity. The principal indices are listed lowest first, and the birefringence is their spread.", "Tensors have x along a and y in the plane of a and b, and a Born tensor is that of the atom at its site's listed position, with a row for each direction of the field. An element's sites are numbered in the structure's order.", "The listed frequencies are harmonic, at Γ and transverse, with each degenerate set given once, and a negative one is imaginary. Stability away from Γ wasn't calculated.", "The values leave out spin–orbit coupling.", "The remaining notes are on the crystal's structure and ground state.", "Nd is calculated as trivalent, with its 4f electrons held in the core, so their moment and levels are left out. Its PAW file is pslibrary's, regenerated with an added f projector that was set by agreement with VASP.", "The ground state's values with spin–orbit coupling are our DFT code's without it, plus the changes that VASP finds in r²SCAN, since our DFT code can't add it with our PAW files that hold 4f electrons in the core."], "caution": "Some of these results are doubtful; see the notes after them.", "structure": {"origin_choice": 2, "cell": {"a": 3.881, "c": 26.481}, "sites": [["Nd", "2c", 0.25, 0.25, 0.0471], ["Nd", "2c", 0.25, 0.25, 0.709], ["Te", "2c", 0.25, 0.25, 0.2056], ["Te", "2c", 0.25, 0.25, 0.3867], ["Br", "2c", 0.25, 0.25, 0.5488], ["Br", "2c", 0.25, 0.25, 0.8916], ["O", "2a", 0.75, 0.25, 0], ["O", "2c", 0.25, 0.25, 0.2803], ["O", "4f", 0.75, 0.25, 0.2239], ["O", "4f", 0.75, 0.25, 0.3518]], "relaxed_in": "r²SCAN+rVV10", "starting_structure": "a calculated one from the Materials Project"}, "values": {"static_permittivity": null, "electronic_permittivity": 6.77, "ionic_permittivity": null, "refractive_index": 2.6, "principal_refractive_indices": [2.267, 2.753, 2.753], "birefringence": 0.487, "reflectance_below_the_gap": 0.198, "electronic_polarisability_Å3_per_formula_unit": 15.7, "static_permittivity_tensor": null, "electronic_permittivity_tensor": [[7.58, 0, 0], [0, 7.58, 0], [0, 0, 5.14]], "born_charges_e": [{"site": "Nd1", "mean": 4.25, "tensor": [[4.24, 0, 0], [0, 4.24, 0], [0, 0, 4.26]]}, {"site": "Nd2", "mean": 4.09, "tensor": [[4.24, 0, 0], [0, 4.24, 0], [0, 0, 3.78]]}, {"site": "Te1", "mean": 5.12, "tensor": [[6.25, 0, 0], [0, 6.25, 0], [0, 0, 2.87]]}, {"site": "Te2", "mean": 6.97, "tensor": [[9.0, 0, 0], [0, 9.0, 0], [0, 0, 2.91]]}, {"site": "Br1", "mean": -2.01, "tensor": [[-2.65, 0, 0], [0, -2.65, 0], [0, 0, -0.74]]}, {"site": "Br2", "mean": -1.39, "tensor": [[-1.49, 0, 0], [0, -1.49, 0], [0, 0, -1.2]]}, {"site": "O1", "mean": -2.85, "tensor": [[-2.87, 0, 0], [0, -2.87, 0], [0, 0, -2.81]]}, {"site": "O2", "mean": -2.58, "tensor": [[-2.44, 0, 0], [0, -2.44, 0], [0, 0, -2.88]]}, {"site": "O3", "mean": -2.78, "tensor": [[-5.18, 0, 0], [0, -1.56, 0], [0, 0, -1.59]]}, {"site": "O4", "mean": -3.02, "tensor": [[-5.62, 0, 0], [0, -1.92, 0], [0, 0, -1.52]]}], "infrared_active_frequencies_cm-1": [-147, 28, 32, 66, 80, 97, 108, 130, 152, 198, 199, 248, 277, 379, 415, 418, 483, 567, 619, 641], "permittivity_that_each_adds": null, "other_optical_frequencies_cm-1": [-140, 23, 27, 70, 83, 89, 103, 121, 134, 156, 198, 199, 213, 248, 277, 335, 335, 375, 400, 400, 418, 455, 496, 534, 630, 641], "highest_polar_longitudinal_frequency_cm-1": 679}, "ground_state": {"method": "r²SCAN+rVV10", "program": "our DFT code", "energy_above_hull_meV_per_atom": 102, "magnetic_order_without_4f_moments": "none"}, "notes_on_the_results": {"notes": ["The least direct gap is only 0.94 eV in r²SCAN+rVV10, whose gaps are usually too narrow, so the electronic permittivity and the figures that grow with it may be too large. In our tests r²SCAN's ε∞ was 7% above measurement in GaAs, but 29% in Cu₂O, whose band edge has d states.", "The static permittivity is too unsure to count as a result. A vibration at Γ is imaginary, at 147i cm⁻¹, so in r²SCAN+rVV10 the crystal would distort, unless zero-point motion or heat holds it. The ions' response holds only at a minimum. Moving the atoms along the vibration at 147i cm⁻¹ would lower the space group to Aem2 or Pmn2_1, or further, depending on how its components are combined. From the electrons and the real vibrations alone, the static permittivity would be 32.4 in the plane of a and b and 10.2 along c, with a mean of 25.0. That leaves out a polar vibration that came out imaginary or at zero, so a real crystal's value may be far higher for a field along that vibration's dipole.", "The lowest optical vibration's kinetic energy is 62% Te, 22% Br and 16% O, and the highest one's 99% O.", "By site, the lowest vibration's kinetic energy is 61% Te2, 22% Br1 and 13% O4.", "The structure's symmetry forbids piezoelectricity.", "The remaining notes are on the crystal's structure and ground state.", "Another structure of this formula, one built by analogy with a form of HoTeClO₃, in space group Pnma, lies 85 meV per atom below the crystal.", "At its size, the gap in r²SCAN+rVV10 is typically 20 to 40% too narrow, by our tests, and can be under half the real one."]}, "run_times": {"this_property": ["Our DFT code, r²SCAN+rVV10 finite-difference Γ-point phonons with their ground state (24 atoms, 64 k-points): 6.9 min on 16 vCPUs (AMD EPYC).", "Our DFT code, r²SCAN DFPT permittivity and Born charges with their ground state (24 atoms, 64 k-points, 1,296-point k-mesh for the field's response in a reduced basis): 7.1 min on 16 vCPUs (AMD EPYC).", "Together these used 3.7 vCPU-hours."]}}